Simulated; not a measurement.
{"formula": "V6Fe5Ru", "space_group": "Immm", "property": "orbital make-up of the electronic states", "method": {"name": "r²SCAN, with Löwdin's projections of the states", "program": "our DFT code", "known_error": "In our tests on 61 crystals, our DFT code and VASP agreed within 0.05 eV on a centre and 1 point on a share nine times in ten, but another choice of orbitals often changes a share by 10 to 60% of itself, and typically moves a centre by 0.1 eV, or by 0.3 for an early metal's d and 0.7 for a metal's p."}, "notes": ["Our DFT code projects the states on free atoms' orbitals, made orthogonal by Löwdin's method, and our own script averages over energy, so counts and shares are approximate.", "A shell's centre is the mean energy of the middle 80% of its filled states, over all its element's atoms, and its marks are the means around their 10% and 90% points. Its count includes its share of the bonds, so a formally empty shell has one too.", "Energies are from the Fermi level, and states are counted down to −12 eV, or −17 for V 3d. A shell may have gaps between its marks, so its centre is a mean and needn't be a level. Weight in a distant band can pull a mark far out, and the centre too.", "Densities of states are of both spins, and are converged to about 5%, except beside narrow peaks and in dips. Those at the Fermi level are averaged over about 0.1 eV, so beside a steep edge they take in its tail.", "The rest of the states lies in shells that aren't named, such as most elements' outer s, or in no orbital, as between the atoms. Most metals' empty p shells aren't projected on, so their neighbours' counts and shares take in part of that weight.", "The remaining notes are on the crystal's structure and ground state.", "r²SCAN puts the magnetic metals Cr, Fe and Co too low in energy beside many of their compounds, so one that has been made can seem unstable, most of all where that element is among its competing phases.", "r²SCAN can give a metal moments that are too large, or that the real one lacks, and can choose the wrong order."], "structure": {"cell": {"a": 4.15, "b": 5.861, "c": 12.482}, "sites": [["V", "4g", 0, 0.2461, 0], ["V", "8l", 0, 0.2518, 0.3319], ["Fe", "2b", 0, 0.5, 0.5], ["Fe", "4i", 0, 0, 0.1666], ["Fe", "4j", 0.5, 0, 0.333], ["Ru", "2c", 0.5, 0.5, 0]], "relaxed_in": "r²SCAN", "starting_structure": "a calculated one from the Alexandria database"}, "values": {"filled_shells": {"V 3d": {"electrons_per_atom": 3.9, "centre_eV": -2.36, "lower_mark_eV": -4.4, "upper_mark_eV": -0.5}, "Fe 3d": {"electrons_per_atom": 6.7, "centre_eV": -2.93, "lower_mark_eV": -4.5, "upper_mark_eV": -1.1}, "Ru 4d": {"electrons_per_atom": 7.3, "centre_eV": -3.63, "lower_mark_eV": -4.9, "upper_mark_eV": -1.9}}, "states_at_the_fermi_level_per_eV_per_atom": 0.94, "mean_states_per_eV_per_atom_in_ranges_from_the_fermi_level": {"−1.5 to 0 eV": 0.81, "−0.3 to 0 eV": 0.84, "0 to 0.3 eV": 1.18, "0 to 1.5 eV": 1.41}, "shares_at_the_fermi_level_percent": {"V 3d": 63, "Fe 3d": 23, "Ru 4d": 3, "the rest": 11}, "states_at_the_fermi_level_per_eV_per_atom_of_its_element": {"V 3d": 1.19, "Fe 3d": 0.52, "Ru 4d": 0.36}}, "ground_state": {"method": "r²SCAN", "program": "our DFT code", "energy_above_hull_meV_per_atom": 107, "magnetic_order": "ferrimagnetic"}, "notes_on_the_results": {"notes": ["Within 1.5 eV of the Fermi level the density of states, per eV and atom and averaged over about 0.1 eV, is highest (1.83) at +1.20 eV. Within 1.5 eV of the Fermi level it is lowest (0.58) at −0.80 eV."]}, "run_times": {"this_property": ["Our DFT code, r²SCAN single point with density of states (12 atoms, 9×9×9 k-mesh, 17×17×17 k-mesh for the density of states, spin-polarised): 2.5 min on 16 vCPUs (AMD EPYC)."]}}